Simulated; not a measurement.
{"step": "WF6* + Si* → WF5* + SiF*", "face": "W(110)", "about": "Part of a network of reactions for the thermal atomic layer deposition of W on itself. The slab was cut from the crystal at rev-vdW-DF2's lattice (a = 3.172 Å), and is 6.7 Å thick, with its lowest 50% of atoms held. In rev-vdW-DF2's tests of this slab with Cl, CO and an adatom, a finer k-mesh than the energies' moved an energy of adsorption by up to 0.04 eV (2.1%), a wider cell (where the site was the same) by 0.010 eV (0.5%), and more held layers by 0.02 eV (0.8%), where the percentages are of those energies' mean size.", "method": "Plane-wave PAW DFT in our DFT code. rev-vdW-DF2 made the structures and vibrations, from starts that learned potentials proposed, and r²SCAN+rVV10, optB88-vdW and RPBE are single points on those structures. optB88-vdW is close kin to rev-vdW-DF2, so their agreement shows little, and RPBE has no dispersion, so it binds large fragments too weakly. A star marks what is adsorbed. Each fragment is alone in its cell on a clean face, where a film that grows is crowded and rough. Energies are electronic, with no zero-point energy unless they say so. The slab is W64, with its lowest 32 atoms held, in a cell of 1.14 nm² by 25 Å, with a dipole correction. Its k-mesh is 3×3 for structures and 3×3 for energies, which are extrapolated from a Gaussian smearing of 0.2 eV. Each energy had a search for lower electronic states. rev-vdW-DF2's also tested for a magnet, and the other methods have spin only where it found one. Wavenumbers are with the slab held still, so by the reduced mass the stretch of a bond to one of its atoms is too low, by up to about half where that atom is much the lighter. Reactants and products are each at their lowest found, and apart, from runs that aren't among those timed here. For a metal complex that any cycle doses, a whole silane, H2, O2, O3 and N2O, that is only among the forms in which it lands from the gas. Atoms count as bonded within 1.22 times the sum of their covalent radii plus 0.1 Å, and hollows of different stacking aren't told apart.", "search": "The learned potential PET-MAD began 36 scans and 80 guesses with the bonds half made, and refined the lowest, which it also tried at 24 other places. Another learned potential climbed from 32 copies of the lowest tops. DFT tried 2 of the lowest paths, and a lower one may exist. Moves between sites and conformers are taken to be faster than the step. One calculator jumped between all these structures, which is the likely cause of any warning on its trajectory's energy.", "known_errors": ["Against 15 barriers of small molecules on Ru, Rh, Ir and NiAl, derived from measurements (three are those of functionals that match molecular beams, one of them RPBE), the mean absolute error was 0.41 eV (46% of the mean size) in rev-vdW-DF2, 0.50 (55%) in r²SCAN+rVV10, 0.35 (39%) in optB88-vdW and 0.16 (18%) in RPBE. On average rev-vdW-DF2 put the 7 from the gas 0.56 eV (77%) too low, the 5 splittings on the surface 0.29 eV (31%) too low and the 3 recombinations 0.28 eV (22%) too high. In rev-vdW-DF2, 29 differences between them of over 0.2 eV (0.87 on average) were 58% off, and 86% had the right sign. So rev-vdW-DF2 missed our pass mark (0.2 eV and 25%, with differences under 50% off and 85% right in sign). RPBE met it. Trends between faces are barely tested. No measured case had a halogen, a precursor or a large ligand, or was on Mo or a silicide.", "In all 26 whole reactions that were checked against tabulated enthalpies (of metal halides, carbonyls and RuO₄), all four methods put the way from the gaseous precursor to the film too far uphill, by a mean 1.6 to 1.9 eV a molecule (47% to 57% of the mean size). Their spread doesn't show this error, and how it's shared among the steps is unknown.", "A random 162 steps were searched again on PET-MAD alone, about three times as hard and from another seed. In rev-vdW-DF2 its top was over 0.1 eV lower (about 14% of a typical barrier) in 24, and that much higher in 11. Only 10 of the lower ones were converged saddles that lead to the products, and those were at most 0.5 eV lower.", "As a test of the program alone, VASP made r²SCAN+rVV10 single points on the same structures for 1099 steps of smaller fragments without spin. Its barriers differed from our DFT code's by a mean 0.004 eV (0.6% of their mean size), and by at most 0.03."], "outcome": "The top is a saddle that was converged on DFT's forces, with a negative curvature along its mode. DFT relaxations from its two sides gave the structures before and after it. Those could stop at 0.05 eV/Å, so either may be a shelf and no true minimum.", "top_above_the_reactants_eV": {"r²SCAN+rVV10": 0.83, "optB88-vdW": 0.71, "RPBE": 0.65}, "reaction_energy_eV": {"rev-vdW-DF2": -2.3, "r²SCAN+rVV10": -2.44, "optB88-vdW": -2.15, "RPBE": -2.02, "range": "0.42 eV, 19% of their mean size (0.29 eV without RPBE)", "signs": "agree"}, "rates": {"about": "By transition-state theory, at kT/h over the highest in free energy of the top and the two sides, with no tunnelling, diffusion or count of equivalent paths. Where two fragments meet, a constant is per site, and is to be multiplied by both coverages. The adsorbate's atoms vibrate harmonically on a rigid slab, with imaginary modes and those under 50 cm⁻¹ raised to that, which understates the entropy of what is loosely bound.", "°C": [200, 300, 400], "forward": {"rev-vdW-DF2_zero_point_change_to_the_top_eV": -0.03, "rev-vdW-DF2_prefactor_over_the_top_at_300_°C_per_s": "8.9e+12", "log10_rate_constant_per_s": {"rev-vdW-DF2": [5.5, 6.9, 7.8], "r²SCAN+rVV10": [4.4, 5.9, 7.0], "optB88-vdW": [5.7, 7.0, 7.9], "RPBE": [6.3, 7.5, 8.3], "range": [1.9, 1.6, 1.3], "range_without_RPBE": [1.3, 1.1, 0.9]}}, "backward": {"rev-vdW-DF2_zero_point_change_to_the_top_eV": -0.05, "rev-vdW-DF2_prefactor_over_the_top_at_300_°C_per_s": "8.7e+13", "log10_rate_constant_per_s": {"rev-vdW-DF2": [-17.8, -12.2, -8.2], "r²SCAN+rVV10": [-20.5, -14.4, -10.1], "optB88-vdW": [-16.1, -10.8, -7.0], "RPBE": [-14.0, -9.1, -5.6], "range": [6.5, 5.3, 4.5], "range_without_RPBE": [4.4, 3.6, 3.1]}}}, "in_rev-vdW-DF2": {"apart": {"WF6*": "F to 1 W (×3)", "Si*": "Si to 4 W", "WF5*": "W to 4 W; F to 1 W (×4)", "SiF*": "Si to 4 W"}, "along_the_path": {"before": {"eV_against_the_top_on_the_structures_mesh": -0.77, "parting_W1–F5_Å": 1.86, "forming_F5–Si8_Å": 4.35, "bonded": "F to 1 W (×3); Si to 4 W"}, "top": {"eV_against_the_top_on_the_structures_mesh": 0.0, "parting_W1–F5_Å": 2.07, "forming_F5–Si8_Å": 1.99, "bonded": "F to 1 W (×2); Si to 4 W"}, "after": {"eV_against_the_top_on_the_structures_mesh": -1.79, "parting_W1–F5_Å": 3.62, "forming_F5–Si8_Å": 1.6, "bonded": "W to 3 W; F to 1 W (×2); Si to 4 W"}}, "at_the_top": {"bonds_to_the_slab_Å": {"F6–W(s)": [2.2], "F7–W(s)": [2.21], "Si8–W(s)": [2.46, 2.46, 2.7, 3.01]}, "own_bonds_Å": {"W1–F2": 1.85, "W1–F3": 1.88, "W1–F4": 1.85, "W1–F5": 2.07, "W1–F6": 2.01, "W1–F7": 2.01, "F5–Si8": 1.99}, "bader_charge_e": -0.97, "bader_charges_e": {"W1": 2.86, "F2": -0.57, "F3": -0.59, "F4": -0.57, "F5": -0.79, "Si8": 0.13}, "work_function_eV": {"clean": 5.02, "with_it": 5.39}, "d_band_centre_of_the_bonded_atoms_when_clean_eV": 0.0, "moment_of_the_cell_μB": 1.19, "largest_move_of_a_slab_atom_Å": 0.08, "wavenumbers_cm-1": "119i 37 51 57 70 84 86 122 134 161 176 200 204 243 260 264 272 274 366 382 426 629 647 672", "structure_Å": "W1 0.00 0.00 3.67; F2 -0.52 -1.42 4.74; F3 -1.49 1.05 4.09; F4 1.17 0.96 4.74; F5 1.65 -1.17 3.26; F6 0.37 1.36 2.24; F7 -1.15 -0.80 2.24; Si8 2.77 -1.96 1.81; W(s) 0.23 1.78 0.08; W(s) -1.60 -0.81 0.08; W(s) 2.02 -3.46 0.01; W(s) 1.17 -0.83 -0.05; W(s) 4.78 -3.38 0.07; W(s) 3.93 -0.75 0.01"}}, "notes": ["WF6* is taken as it lands from the gas, with no full bond from its W to the slab. A form with one may be much lower, and may be the one in which it lands on another face."], "run_times": ["a search for a fragment's poses with the learned potential PET-MAD (71 atoms): 492 s on 16 vCPUs (AMD EPYC).", "a search for a step's saddles with the learned potential PET-MAD (72 atoms): 4,277 s on 16 vCPUs (Intel Xeon).", "rev-vdW-DF2 search for a saddle and its ends in our DFT code, with the learned potential PET-MAD choosing the steps (72 atoms): 3,225 s on 16 vCPUs (AMD EPYC).", "rev-vdW-DF2 relaxation of a slab in our DFT code (64 atoms): 78 s on 16 vCPUs (Intel Xeon).", "rev-vdW-DF2 single point on a slab in our DFT code, with a search for lower electronic states, 3 runs (64 to 72 atoms): 122 to 1,387 s each on 16 vCPUs (AMD EPYC, Intel Xeon).", "r²SCAN+rVV10 single point on a slab in our DFT code, with a search for lower electronic states, 2 runs (64 to 72 atoms): 151 to 466 s each on 16 vCPUs (AMD EPYC).", "optB88-vdW single point on a slab in our DFT code, with a search for lower electronic states, 2 runs (64 to 72 atoms): 45 to 347 s each on 16 vCPUs (AMD EPYC).", "RPBE single point on a slab in our DFT code, with a search for lower electronic states, 2 runs (64 to 72 atoms): 29 to 407 s each on 16 vCPUs (AMD EPYC).", "searches for saddles and their ends with a learned potential, and not DFT (72 atoms): 13 s on one shared H100.", "rev-vdW-DF2 force constants of an adsorbate by finite differences in our DFT code, 2 runs (72 atoms): 1,565 to 2,299 s each on 16 vCPUs (AMD EPYC, Intel Xeon)."]}